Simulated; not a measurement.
{"formula": "LaY2Ni9", "space_group": "R-3m", "property": "Bader charges", "method": {"name": "r²SCAN, with Bader's analysis of the density", "program": "our DFT code", "known_error": "In our tests on over 100 crystals, our DFT code's and VASP's mean charges of an element differed by 0.01 e in the median, and by about 0.3 e at most, in perchlorates, where our DFT code's match a calculation with all the electrons."}, "notes": ["Sites are numbered by element in the order of the structure's list, and are given only where an element's atoms differ by 0.05 e or more.", "A Bader charge is not an oxidation state: in a salt it's usually smaller, and in an alloy it also counts how the atoms share the space.", "Our own script averages the atoms' charges, and gives any maximum of the density on a bond between two like atoms of a non-metal or metalloid to those atoms.", "Electrons between the atoms, as in an electride, count as an atom's unless the density has a maximum there."], "caution": "The crystal's structure or ground state is in some doubt; see the notes after the results.", "values": {"mean_charges_e": {"La": 1.37, "Y": 1.53, "Ni": -0.49}, "charges_of_unlike_sites_e": {"Ni1": -0.67, "Ni2": -0.28, "Ni3": -0.53}, "mean_basin_volumes_Å3": {"La": 19.2, "Y": 14.3, "Ni": 14.0}}, "structure": {"cell": {"a": 4.987, "c": 24.167}, "sites": [["La", "3a", 0, 0, 0], ["Y", "6c", 0, 0, 0.1398], ["Ni", "3b", 0, 0, 0.5], ["Ni", "6c", 0, 0, 0.333], ["Ni", "18h", 0.1661, 0.8339, 0.2505]], "relaxed_in": "r²SCAN", "starting_structure": "a calculated one from the Open Quantum Materials Database"}, "ground_state": {"method": "r²SCAN", "program": "our DFT code", "energy_above_hull_meV_per_atom": 5, "magnetic_order": "ferromagnetic"}, "notes_on_the_results": {"notes": ["The remaining notes are on the crystal's structure and ground state.", "DFT often gives a metal weak moments that the real one lacks, so this one's may not be real."]}, "run_times": {"this_property": ["Our DFT code, r²SCAN single point with Bader charges (12 atoms, 500 k-points, spin-polarised): 35 s on 16 vCPUs (AMD EPYC)."]}}